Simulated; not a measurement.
{"film": "amorphous HfO₂", "guest": "Os", "charge": "+2", "method": "Plane-wave PAW DFT in our DFT code, at Γ, in fixed periodic cells with one added atom of the guest. Many starts were proposed by a learned potential, and r²SCAN found every structure here, with a cutoff of 330 eV, coarse grids and a held total spin. Energies are single points at those structures, with a free spin and the program's search for lower electronic states, in r²SCAN, r²SCAN+rVV10 and PBEsol at 570 eV, and in HSE06 and DD-PBE0 at 510 eV. (The cutoffs are smooth, and the program's warnings quote their upper ends, 10% higher.) Another method may prefer another site, spin or path than r²SCAN's. DD-PBE0 is PBE0 with 1/ε∞ of exact exchange, here 0.23. A full shell with a wide gap was tested for a magnetic state only in r²SCAN. There is no spin–orbit coupling, and no thermal or zero-point term. A cell's highest filled and lowest empty Kohn–Sham levels are given where they lie at the guest, shifted for its images, which can put them outside the gap.", "cells": "The film is modelled by 6 periodic cells, with no surface, which were chosen from 12 for a low energy and a wide gap. First the learned potential PET-MAD-S 1.6 quenched them from the melt at a median rate of about 70 K/ps, with springs to keep hot anions from pairing. r²SCAN, in an earlier build of our DFT code, then aged each by keeping whichever of over 100 local disturbances lowered it, and r²SCAN+rVV10 relaxed it to zero stress. This record uses 4 of them.", "check_against_measurements": "This film and charge haven't been checked. In the method's main check, which it missed, singly charged ions' barriers in SiO₂ and As₂Se₃ were about a quarter too low. Six looser comparisons were from 56% too low to 31% too high, and four disputed or doubtful measurements were missed by factors of 2 to 9.", "known_errors": "Cells' barriers scatter by a median 21% of their mean. A missed chain leaves a barrier too high, and a missed site too low. Searched twice as hard from another seed, 11 barriers under 2.8 eV moved by a mean of 7% (37% at worst). Higher ones are usually too high: 11 moved by a mean of 12% (39% at worst), mostly downwards. The RPA, at r²SCAN's structures, differed from 113 full shells' barriers by a mean of 4%, and VASP's r²SCAN from 14 barriers by 1%. In cells four times as large, 9 barriers at charge +1 moved by a mean of 1.4%, and 3 other saddles weren't found again. Real films have rarer and deeper traps, and other defects, than a few small cells do.", "film_alone": {"atoms_in_a_cell": {"Hf": 36, "O": 72}, "density_g_per_cm3": 9.71, "r²SCAN_permittivity_at_Γ_as_a_median_of_three_cells": {"static": 19.0, "optical": 4.43}, "gap_at_Γ_eV": {"r²SCAN": 4.46, "r²SCAN+rVV10": 4.43, "PBEsol": 3.91, "HSE06": 5.57, "DD-PBE0": 6.14}}, "definitions": "A cell's barrier is the highest top on the lowest chain of hops found that takes the guest from its lowest site to a site at least 10 Å away, and counts from the lowest site. The search, in r²SCAN, pulled the guest from the low sites in many directions, ran elastic bands between some of them, converged the saddles that mattered, and relaxed to both sides of each. The other methods were run only at the first site and r²SCAN's one or two highest tops, so they can miss their own highest. It's that atom's own barrier, with no field and no other defect. The charge is the whole cell's, and the barrier has no correction for its images. The film's strain energy is that of its atoms as they stand, with the guest taken away, over the untouched film. Its lasting change compares the last site with the first, each emptied and relaxed. Two of the film's atoms count as bonded up to 0.33 Å over their covalent radii's sum, unless both are Si, Ge, B or P and they share two or more N, O or C neighbours. A bond is listed as broken or made only if their distance also changes by over 0.5 Å, and a metal's contacts with metals, Si or Ge aren't listed.", "this_charge's_mean_energy_over_the_stablest_at_mid-gap_eV": {"r²SCAN": 0.0, "HSE06": 0.0}, "mean_barrier_eV": {"r²SCAN": 3.77, "r²SCAN+rVV10": 3.78, "PBEsol": 3.59, "HSE06": 3.84, "DD-PBE0": 3.85}, "methods_spread_percent_of_r²SCAN's": 7, "methods_agree_on_the_cells'_order": true, "rates": {"about": "log₁₀ of the rate a second of such a move, from each method's mean barrier, with an assumed prefactor of 10¹³ a second, no field, and the film and the charge unchanged. An error of 0.2 eV is 1.5 powers of ten at 400 °C.", "100 °C": {"r²SCAN": -37.9, "r²SCAN+rVV10": -38.1, "PBEsol": -35.5, "HSE06": -38.9, "DD-PBE0": -39.0, "r²SCAN's_slowest_and_fastest_cells": [-46.6, -32.6]}, "400 °C": {"r²SCAN": -15.2, "r²SCAN+rVV10": -15.3, "PBEsol": -13.9, "HSE06": -15.7, "DD-PBE0": -15.8, "r²SCAN's_slowest_and_fastest_cells": [-20.1, -12.3]}}, "by_cell": {"cell 1": {"search": "21 paths that a learned potential proposed, 736 pulls and 44 bands met 384 sites and 84 converged saddles, in 30,543 force calls, of which the last 5,273 gained little or nothing. It had gone on from a lower site that was found after it first ended.", "barrier_eV": {"r²SCAN": 3.67, "r²SCAN+rVV10": 3.68, "PBEsol": 3.74, "HSE06": 3.96, "DD-PBE0": 3.95}, "r²SCAN": {"lowest_site": {"film's_bonds_changed": {"broken": {"Hf–O": 6}, "made": {"Hf–O": 5}}, "neighbours_Å": "O 2.00, O 2.02, O 2.04, O 2.07, O 2.09, O 2.09", "guest's_Bader_charge_e": 1.14, "cell's_moment_μB": 0, "highest_filled_level": {"over_the_film's_valence_edge_eV": 1.68, "share_on_the_guest": 0.58}, "film's_strain_energy_eV": 2.96, "atoms_within_3.6_Å_of_the_guest_xyz": "O -0.12 -1.78 -0.90; O -0.41 0.67 -1.86; O 0.55 1.96 0.23; O -1.91 0.78 0.06; O -0.08 -1.19 1.72; O 1.96 -0.67 0.28; Hf -2.10 -0.84 1.45; Hf -0.98 2.16 1.60; Hf 1.74 -0.19 2.30; Hf 0.93 2.23 -1.84; Hf 1.36 -2.75 0.17; Hf 0.68 -0.98 -2.90; O 0.41 1.36 2.91; O 1.98 0.69 -2.67; O -2.80 -2.06 -0.14; Hf -2.51 1.96 -1.48; O -2.35 0.89 2.46; O 2.41 -1.75 -1.87; Hf 3.37 0.07 -1.23"}, "highest_top": {"distance_from_the_lowest_site_Å": 1.4, "film's_bonds_changed_since_then": {"broken": {"Hf–O": 2}, "made": {"Hf–O": 1}}, "neighbours_Å": "O 1.80, O 1.90, O 1.97", "guest's_Bader_charge_e": 0.93, "cell's_moment_μB": 0.0, "guest's_Hirshfeld_moment_μB": 0.03, "highest_filled_level": {"over_the_film's_valence_edge_eV": 1.11, "share_on_the_guest": 0.48}, "lowest_empty_level": {"over_the_film's_valence_edge_eV": 1.98, "share_on_the_guest": 0.59}, "film's_strain_energy_eV": 4.19, "atoms_within_3.6_Å_of_the_guest_xyz": "O 1.23 -1.31 -0.10; O -0.92 1.28 1.06; O -0.04 1.56 -1.21; Hf -0.68 -2.65 -0.49; O 0.76 -0.75 2.57; O -1.91 -1.81 1.05; Hf 1.75 -0.66 -2.12; Hf -1.26 -0.44 2.53; O -2.40 0.98 -1.52; O 1.54 2.25 1.33; O 0.25 -2.12 -2.26; O 2.55 1.11 -1.40; Hf -1.70 2.66 -0.49; Hf 1.67 2.76 -0.68; O 3.10 -0.42 1.33; Hf 2.31 -2.35 1.31; Hf -1.20 0.95 -3.21; O 0.75 0.43 -3.46"}, "hops": [{"top_eV": 3.67, "neighbours_at_the_top_Å": "O 1.80, O 1.90, O 1.97", "next_site_eV": 1.0, "neighbours_there_Å": "O 2.01, O 2.04, O 2.06, O 2.10, O 2.20, O 2.33, Hf 2.64", "guest_moves_Å": 2.5, "film's_largest_move_Å": 0.8}, {"top_eV": 3.29, "neighbours_at_the_top_Å": "O 1.87, O 1.94, O 1.95, O 2.28, O 2.58, Hf 2.60", "next_site_eV": 1.2, "neighbours_there_Å": "O 1.97, O 2.01, O 2.02, O 2.07, O 2.10, Hf 2.62, Hf 2.66", "guest_moves_Å": 3.4, "film's_largest_move_Å": 2.2, "lesser_sites_passed": 5}, {"top_eV": 3.33, "neighbours_at_the_top_Å": "O 2.01, O 2.02, O 2.06, O 2.27, O 2.30, Hf 2.64", "next_site_eV": 0.8, "neighbours_there_Å": "O 2.02, O 2.06, O 2.06, O 2.12, O 2.18, O 2.25", "guest_moves_Å": 1.5, "film's_largest_move_Å": 2.0, "lesser_sites_passed": 1}, {"top_eV": 3.59, "neighbours_at_the_top_Å": "O 1.94, O 1.99, O 2.02, O 2.11, O 2.35, O 2.59, Hf 2.64, Hf 2.64", "next_site_eV": 1.95, "neighbours_there_Å": "O 2.02, O 2.06, O 2.09, O 2.10, O 2.10, O 2.11, Hf 2.55", "guest_moves_Å": 2.0, "film's_largest_move_Å": 0.4, "lesser_sites_passed": 1}, {"top_eV": 3.62, "neighbours_at_the_top_Å": "O 2.01, O 2.01, O 2.03, O 2.07, O 2.12, O 2.51, Hf 2.61", "next_site_eV": 1.97, "neighbours_there_Å": "O 2.06, O 2.08, O 2.11, O 2.11, O 2.14, O 2.18", "guest_moves_Å": 1.7, "film's_largest_move_Å": 1.7, "lesser_sites_passed": 3}, {"top_eV": 3.4, "neighbours_at_the_top_Å": "O 2.00, O 2.08, O 2.10, O 2.10, O 2.17, O 2.57", "next_site_eV": 2.31, "neighbours_there_Å": "O 2.07, O 2.08, O 2.13, O 2.16, O 2.21, O 2.24, Hf 2.61", "guest_moves_Å": 1.6, "film's_largest_move_Å": 1.2, "lesser_sites_passed": 2}], "film's_bonds_changed_at_the_end": {"broken": {"Hf–O": 14}, "made": {"Hf–O": 12}}, "lasting_change_in_the_film_eV": 2.06}}, "cell 2": {"search": "7 paths that a learned potential proposed, 355 pulls and 19 bands met 273 sites and 35 converged saddles, in 18,436 force calls, of which the last 1,984 gained little or nothing.", "barrier_eV": {"r²SCAN": 4.41, "r²SCAN+rVV10": 4.44, "PBEsol": 4.32, "HSE06": 4.39, "DD-PBE0": 4.41}, "r²SCAN": {"lowest_site": {"film's_bonds_changed": {"broken": {"Hf–O": 22}, "made": {"Hf–O": 26}}, "neighbours_Å": "O 1.91, O 1.93, O 1.97, O 2.04, O 2.51", "guest's_Bader_charge_e": 1.02, "cell's_moment_μB": 0, "highest_filled_level": {"over_the_film's_valence_edge_eV": 0.99, "share_on_the_guest": 0.56}, "lowest_empty_level": {"over_the_film's_valence_edge_eV": 2.09, "share_on_the_guest": 0.55}, "film's_strain_energy_eV": 5.85, "atoms_within_3.6_Å_of_the_guest_xyz": "O 0.65 -1.79 0.00; O 0.26 0.36 1.88; O -0.35 -0.01 -1.94; O -0.40 1.99 -0.22; O 2.46 0.22 0.46; Hf -2.34 0.03 -1.30; Hf -1.89 -0.10 2.10; Hf -1.28 -2.60 0.27; O 1.43 1.70 -2.06; O -2.84 1.09 0.40; Hf 2.74 -1.44 -0.60; O 1.73 -1.57 -2.40; O -1.13 -2.04 2.47; Hf 2.28 0.62 2.46; O -3.06 -1.44 0.70; O -2.37 -2.09 -1.54; Hf 2.88 1.89 -0.76; Hf -0.30 2.70 -2.29"}, "highest_top": {"distance_from_the_lowest_site_Å": 8.0, "film's_bonds_changed_since_then": {"broken": {"Hf–O": 25}, "made": {"Hf–O": 25}}, "neighbours_Å": "O 1.95, O 1.98, O 2.01, O 2.01, Hf 2.58, Hf 2.64, O 2.66", "guest's_Bader_charge_e": 1.12, "cell's_moment_μB": 2.0, "guest's_Hirshfeld_moment_μB": 1.41, "highest_filled_level": {"over_the_film's_valence_edge_eV": 1.69, "share_on_the_guest": 0.47}, "lowest_empty_level": {"over_the_film's_valence_edge_eV": 2.66, "share_on_the_guest": 0.63}, "film's_strain_energy_eV": 5.11, "atoms_within_3.6_Å_of_the_guest_xyz": "O -0.45 -1.71 -0.83; O -1.95 0.27 -0.21; O 1.69 -0.30 1.04; O 0.73 1.71 -0.76; Hf 0.76 -2.29 0.93; Hf -1.12 2.38 0.15; O -0.17 1.75 1.99; Hf -2.04 -0.98 -1.95; O -0.93 0.20 -3.09; O -1.11 -2.55 1.70; Hf 1.41 0.49 2.99; O -1.70 2.54 -1.88"}, "hops": [{"top_eV": 3.16, "neighbours_at_the_top_Å": "O 1.94, O 1.97, O 2.09, O 2.20, O 2.61, Hf 2.65", "next_site_eV": 2.1, "neighbours_there_Å": "O 2.01, O 2.03, O 2.06, O 2.08, O 2.18, Hf 2.54, O 2.69", "guest_moves_Å": 2.8, "film's_largest_move_Å": 2.5, "lesser_sites_passed": 2}, {"top_eV": 3.18, "neighbours_at_the_top_Å": "O 1.96, O 2.00, O 2.07, O 2.07, O 2.37, Hf 2.58", "next_site_eV": 0.88, "neighbours_there_Å": "O 2.05, O 2.06, O 2.07, O 2.09, O 2.09, O 2.18, Hf 2.68", "guest_moves_Å": 3.6, "film's_largest_move_Å": 1.6, "lesser_sites_passed": 6}, {"top_eV": 3.79, "neighbours_at_the_top_Å": "O 1.92, O 2.00, O 2.02, O 2.02, Hf 2.55, O 2.61", "next_site_eV": 0.62, "neighbours_there_Å": "O 2.07, O 2.08, O 2.13, O 2.15, O 2.15, O 2.17, Hf 2.59", "guest_moves_Å": 2.9, "film's_largest_move_Å": 0.6, "lesser_sites_passed": 2}, {"top_eV": 4.41, "neighbours_at_the_top_Å": "O 1.95, O 1.98, O 2.01, O 2.01, Hf 2.58, Hf 2.64, O 2.66", "next_site_eV": 1.94, "neighbours_there_Å": "O 2.01, O 2.03, O 2.10, O 2.11, O 2.25, O 2.25, Hf 2.57", "guest_moves_Å": 1.5, "film's_largest_move_Å": 1.3}, {"top_eV": 4.39, "neighbours_at_the_top_Å": "O 2.01, O 2.03, O 2.08, O 2.10, O 2.15, Hf 2.56, O 2.60", "next_site_eV": 2.12, "neighbours_there_Å": "O 1.98, O 2.02, O 2.05, O 2.08, O 2.13, O 2.18, Hf 2.65, Hf 2.66, Hf 2.69", "guest_moves_Å": 1.4, "film's_largest_move_Å": 1.3, "lesser_sites_passed": 1}, {"top_eV": 4.17, "top_is": "the highest point of a pull or a band, as no saddle converged", "neighbours_at_the_top_Å": "O 1.93, O 2.03, O 2.06, O 2.11, O 2.17, Hf 2.53, Hf 2.63", "next_site_eV": 3.76, "neighbours_there_Å": "O 1.95, O 1.96, O 2.06, O 2.12, O 2.27, Hf 2.61", "guest_moves_Å": 3.6, "film's_largest_move_Å": 1.0, "lesser_sites_passed": 3}], "film's_bonds_changed_at_the_end": {"broken": {"Hf–O": 30}, "made": {"Hf–O": 29}}, "lasting_change_in_the_film_eV": 0.21}}, "cell 3": {"search": "6 paths that a learned potential proposed, 233 pulls and 14 bands met 148 sites and 20 converged saddles, in 8,920 force calls, of which the last 5,133 gained little or nothing.", "barrier_eV": {"r²SCAN": 3.62, "r²SCAN+rVV10": 3.63, "PBEsol": 3.16, "HSE06": 3.63, "DD-PBE0": 3.66}, "r²SCAN": {"lowest_site": {"film's_bonds_changed": {"broken": {"Hf–O": 1}, "made": {"Hf–O": 1}}, "neighbours_Å": "O 1.90, O 2.02, O 2.05, O 2.11", "guest's_Bader_charge_e": 1.06, "cell's_moment_μB": 2.0, "guest's_Hirshfeld_moment_μB": 1.49, "highest_filled_level": {"over_the_film's_valence_edge_eV": 1.11, "share_on_the_guest": 0.63}, "lowest_empty_level": {"over_the_film's_valence_edge_eV": 2.29, "share_on_the_guest": 0.62}, "film's_strain_energy_eV": 3.37, "atoms_within_3.6_Å_of_the_guest_xyz": "O 0.96 0.30 -1.61; O -1.13 -0.66 1.54; O -1.15 -1.33 -1.06; O 0.78 1.41 1.36; Hf -2.77 -0.23 0.06; O -2.32 1.50 1.25; Hf -0.91 1.17 2.73; Hf 0.36 -2.82 -1.29; O -0.74 2.59 -1.79; Hf 0.12 -2.21 2.36; O 3.28 0.26 0.12; Hf 2.41 0.31 2.25; O 0.70 -0.27 3.33; O 2.24 -1.76 1.94; Hf 2.98 -0.34 -1.75; O -0.02 -3.43 0.57; O 2.20 -2.23 -1.73; O 1.52 3.16 -0.72"}, "highest_top": {"distance_from_the_lowest_site_Å": 8.4, "film's_bonds_changed_since_then": {"broken": {"Hf–O": 4}, "made": {"Hf–O": 3}}, "neighbours_Å": "O 1.88, O 1.97, O 2.08, O 2.20, Hf 2.50, O 2.61", "guest's_Bader_charge_e": 1.05, "cell's_moment_μB": 2.0, "guest's_Hirshfeld_moment_μB": 1.37, "highest_filled_level": {"over_the_film's_valence_edge_eV": 1.21, "share_on_the_guest": 0.56}, "lowest_empty_level": {"over_the_film's_valence_edge_eV": 2.19, "share_on_the_guest": 0.56}, "film's_strain_energy_eV": 6.21, "atoms_within_3.6_Å_of_the_guest_xyz": "O 0.17 -1.30 -1.35; O -0.20 1.34 -1.42; O 0.54 1.72 1.02; O 0.08 -1.73 1.36; Hf 2.27 0.61 0.88; O -1.90 1.23 1.29; Hf -1.12 -2.58 -0.31; Hf -1.25 2.64 -0.15; O -2.42 -1.11 -1.38; O -2.39 -1.77 1.04; O 2.54 -1.22 1.56; O 2.51 0.25 -2.06; Hf -1.33 -1.12 2.82; O -2.80 1.44 -1.07; Hf -3.33 -0.08 0.30; Hf -1.38 0.93 -3.02; Hf 1.57 -1.28 -2.86; O 0.88 -3.46 -0.45"}, "hops": [{"top_eV": 1.26, "top_is": "the highest point of a pull or a band, as no saddle converged", "neighbours_at_the_top_Å": "O 2.00, O 2.14, O 2.15, O 2.18, O 2.46, O 2.60, Hf 2.65", "next_site_eV": 0.24, "neighbours_there_Å": "O 1.96, O 1.97, O 2.02, O 2.05", "guest_moves_Å": 2.1, "film's_largest_move_Å": 0.7, "lesser_sites_passed": 1}, {"top_eV": 2.98, "top_is": "the highest point of a pull or a band, as no saddle converged", "neighbours_at_the_top_Å": "O 1.96, O 2.00, O 2.05, O 2.41, O 2.47, O 2.49, Hf 2.67", "next_site_eV": 0.13, "neighbours_there_Å": "O 1.95, O 2.02, O 2.13, O 2.13", "guest_moves_Å": 4.9, "film's_largest_move_Å": 0.4, "lesser_sites_passed": 1}, {"top_eV": 1.23, "neighbours_at_the_top_Å": "O 1.98, O 2.00, O 2.34, O 2.38, O 2.42, Hf 3.53", "next_site_eV": 0.78, "neighbours_there_Å": "O 2.00, O 2.03, O 2.03, O 2.05, Hf 2.68", "guest_moves_Å": 1.9, "film's_largest_move_Å": 0.4, "lesser_sites_passed": 1}, {"top_eV": 2.21, "neighbours_at_the_top_Å": "O 1.93, O 1.96, O 2.18, O 2.20, Hf 2.57, O 2.63, O 2.66", "next_site_eV": 1.37, "neighbours_there_Å": "O 2.01, O 2.01, O 2.09, O 2.11, O 2.43, Hf 2.58", "guest_moves_Å": 1.7, "film's_largest_move_Å": 1.8}, {"top_eV": 3.62, "neighbours_at_the_top_Å": "O 1.88, O 1.97, O 2.08, O 2.20, Hf 2.50, O 2.61", "next_site_eV": 2.59, "neighbours_there_Å": "O 1.97, O 2.01, O 2.02, O 2.08, O 2.47, Hf 2.56", "guest_moves_Å": 2.2, "film's_largest_move_Å": 2.0, "lesser_sites_passed": 2}, {"top_eV": 2.98, "top_is": "the highest point of a pull or a band, as no saddle converged", "neighbours_at_the_top_Å": "O 2.03, O 2.09, O 2.10, O 2.20, O 2.25, O 2.59, O 2.68, Hf 2.69, Hf 2.71, Hf 2.76, Hf 3.04", "next_site_eV": 1.0, "neighbours_there_Å": "O 1.95, O 2.00, O 2.12, O 2.13, Hf 2.62", "guest_moves_Å": 2.1, "film's_largest_move_Å": 0.8, "lesser_sites_passed": 5}], "film's_bonds_changed_at_the_end": "none", "lasting_change_in_the_film_eV": 0.0}}, "cell 4": {"search": "9 paths that a learned potential proposed, 255 pulls and 14 bands met 189 sites and 28 converged saddles, in 13,338 force calls, of which the last 5,254 gained little or nothing.", "barrier_eV": {"r²SCAN": 3.38, "r²SCAN+rVV10": 3.39, "PBEsol": 3.13, "HSE06": 3.38, "DD-PBE0": 3.38}, "r²SCAN": {"lowest_site": {"film's_bonds_changed": {"broken": {"Hf–O": 15}, "made": {"Hf–O": 15}}, "neighbours_Å": "O 1.91, O 1.97, O 2.01, O 2.02", "guest's_Bader_charge_e": 1.09, "cell's_moment_μB": 2.0, "guest's_Hirshfeld_moment_μB": 1.5, "highest_filled_level": {"over_the_film's_valence_edge_eV": 1.42, "share_on_the_guest": 0.56}, "lowest_empty_level": {"over_the_film's_valence_edge_eV": 2.77, "share_on_the_guest": 0.61}, "film's_strain_energy_eV": 1.92, "atoms_within_3.6_Å_of_the_guest_xyz": "O 0.56 -1.00 -1.53; O -0.63 1.49 1.13; O 1.95 0.30 0.37; O -1.97 -0.43 -0.14; Hf -2.24 1.68 -0.47; Hf 2.47 -1.44 -0.58; O -0.45 2.84 -1.00; Hf -2.12 -1.66 1.48; O -1.45 -0.27 2.86; Hf -0.34 -2.90 -1.46; Hf 0.64 3.13 0.80; O -1.21 -3.15 0.33; O 1.27 -0.80 3.08; O -2.47 0.64 -2.31; Hf 2.64 0.42 2.40"}, "highest_top": {"distance_from_the_lowest_site_Å": 4.7, "film's_bonds_changed_since_then": {"broken": {"Hf–O": 2}, "made": {"Hf–O": 1}}, "neighbours_Å": "O 1.98, O 2.06, O 2.06, O 2.33, O 2.38, Hf 2.60", "guest's_Bader_charge_e": 1.1, "cell's_moment_μB": 2.0, "guest's_Hirshfeld_moment_μB": 1.55, "highest_filled_level": {"over_the_film's_valence_edge_eV": 0.96, "share_on_the_guest": 0.58}, "lowest_empty_level": {"over_the_film's_valence_edge_eV": 2.59, "share_on_the_guest": 0.67}, "film's_strain_energy_eV": 2.1, "atoms_within_3.6_Å_of_the_guest_xyz": "O -1.41 1.01 0.96; O 1.61 -1.23 -0.35; O -1.25 -1.60 -0.38; O 0.76 2.19 -0.27; O 1.41 0.76 1.76; Hf 2.45 0.70 -0.50; Hf -2.14 -0.90 1.41; O -1.65 1.08 -1.88; O 1.55 0.79 -2.27; Hf 0.42 -2.96 -0.05; Hf -0.05 2.34 2.04; Hf -0.03 2.22 -2.45; O -0.97 -1.67 2.80; O 1.38 -2.58 1.84; Hf -2.73 2.14 -0.26; O -0.07 -1.24 -3.27"}, "hops": [{"top_eV": 2.98, "top_is": "the highest point of a pull or a band, as no saddle converged", "neighbours_at_the_top_Å": "O 1.92, O 1.92, O 2.03, O 2.20, Hf 2.72", "next_site_eV": 1.13, "neighbours_there_Å": "O 1.87, O 2.01, O 2.05, O 2.10, Hf 2.85", "guest_moves_Å": 3.0, "film's_largest_move_Å": 0.7, "lesser_sites_passed": 5}, {"top_eV": 3.38, "top_is": "the highest point of a pull or a band, as no saddle converged", "neighbours_at_the_top_Å": "O 1.98, O 2.06, O 2.06, O 2.33, O 2.38, Hf 2.60", "next_site_eV": 1.29, "neighbours_there_Å": "O 1.93, O 1.98, O 2.06, O 2.08", "guest_moves_Å": 4.2, "film's_largest_move_Å": 1.1, "lesser_sites_passed": 3}, {"top_eV": 2.63, "top_is": "the highest point of a pull or a band, as no saddle converged", "neighbours_at_the_top_Å": "O 2.04, O 2.04, O 2.04, O 2.15, O 2.15, Hf 2.56", "next_site_eV": 1.08, "neighbours_there_Å": "O 1.93, O 1.99, O 2.01, O 2.06", "guest_moves_Å": 1.8, "film's_largest_move_Å": 0.8, "lesser_sites_passed": 4}, {"top_eV": 2.97, "neighbours_at_the_top_Å": "O 1.95, O 2.00, O 2.06, O 2.32", "next_site_eV": 1.18, "neighbours_there_Å": "O 1.92, O 2.02, O 2.04, O 2.04", "guest_moves_Å": 0.2, "film's_largest_move_Å": 0.7, "lesser_sites_passed": 4}, {"top_eV": 2.71, "neighbours_at_the_top_Å": "O 1.90, O 1.96, O 2.09, O 2.21", "next_site_eV": 1.28, "neighbours_there_Å": "O 2.02, O 2.03, O 2.07, O 2.11, O 2.24, Hf 3.12", "guest_moves_Å": 2.2, "film's_largest_move_Å": 0.8, "lesser_sites_passed": 1}, {"top_eV": 2.62, "neighbours_at_the_top_Å": "O 1.98, O 1.99, O 2.13, Hf 2.72", "next_site_eV": 1.77, "neighbours_there_Å": "O 1.99, O 2.08, O 2.16, O 2.30, O 2.35, Hf 2.60", "guest_moves_Å": 1.5, "film's_largest_move_Å": 1.1, "lesser_sites_passed": 1}], "film's_bonds_changed_at_the_end": "none", "lasting_change_in_the_film_eV": 0.0}}}, "doubts": ["Some of these results are doubtful; see the notes after them."], "notes_on_the_results": {"doubts": ["At the highest top in cell 1, the state in HSE06 and DD-PBE0 has a moment of about 2 μB, but the structure was found with 0.", "In cell 1 the guest leaves the film damaged, so a lower way probably exists, which may be a collective one.", "At the highest top in cell 2, the state in r²SCAN, r²SCAN+rVV10, HSE06 and DD-PBE0 has a moment of about 2 μB, but the structure was found with 0.", "In cell 2 a clearly lower chain goes 9.5 Å, so the barrier depends much on the distance that is asked.", "The search in cell 2 was still finding lower chains or sites near its end.", "In cell 3 the guest leaves the film damaged, so a lower way probably exists, which may be a collective one.", "In the single step over the highest top in cell 3, one of the film's atoms moves 2.0 Å, and the guest only 0.4 Å. That may be what frees the guest, or a lower chain may avoid it.", "The highest top in cell 4 is the highest point of a pull or a band, as no saddle converged, so it's rough, and more often too high than too low."]}, "run_times": ["further relaxations at one charge, in r²SCAN at the searches' cutoff, in our DFT code, 4 runs (109 atoms): 79 to 242 s each on one H100.", "a stretch of the search for hops, in r²SCAN at the searches' cutoff, in our DFT code, 10 runs (109 atoms): 424 to 2,362 s each on one H100.", "searches for saddles and their ends with a learned potential, and not DFT, 10 runs (109 atoms): 244 to 752 s each on one shared H100.", "saddles from proposed paths, in r²SCAN at the searches' cutoff, in our DFT code, 5 runs (109 atoms): 251 to 648 s each on one H100.", "bands that could complete a lower chain, in r²SCAN at the searches' cutoff, in our DFT code, 4 runs (109 atoms): 34 to 177 s each on one H100.", "relaxations of the film with the guest taken out, in r²SCAN at the searches' cutoff, in our DFT code, 5 runs (108 atoms): 253 to 599 s each on 4 vCPUs (AMD EPYC 9755).", "single points in r²SCAN, with the search for lower states, in our DFT code, 17 runs (108 to 109 atoms): 104 to 2,414 s each on 8 vCPUs (AMD EPYC 9755).", "single points in r²SCAN, then r²SCAN+rVV10, then PBEsol, with the search for lower states, in our DFT code, 10 runs (109 atoms): 302 to 1,524 s each on 8 vCPUs (AMD EPYC 9755).", "single points in HSE06, then DD-PBE0, with the search for lower states, in our DFT code, 10 runs (109 atoms): 42 to 117 s each on one H100."]}